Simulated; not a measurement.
{"formula": "InN", "space_group": "F-43m", "property": "vacancy", "of": {"defect": "In vacancy", "charge": 0}, "method": {"name": "r²SCAN supercell, relaxed in a fixed cell", "program": "dft", "known_error": "In 25 pure metals the vacancy's energy was 0.3 eV from the measured one on average and up to 1.1 eV off; no alloy or metallic compound was checked, and of magnetic compounds only two oxides, whose O vacancies were 0.3 and 0.9 eV too high."}, "caution": "The crystal's structure or ground state is in some doubt; see the notes after the results.", "values": {"formation_energy_with_its_atom_put_in_its_element_eV": null, "element_as": null, "change_of_net_moment_muB": null}, "structure": {"cell": {"a": 4.999}, "sites": [["In", "4a", 0, 0, 0], ["N", "4c", 0.25, 0.25, 0.25]], "relaxed_in": "r²SCAN", "starting_structure": "a calculated one from the Open Quantum Materials Database"}, "ground_state": {"method": "r²SCAN", "program": "dft", "energy_above_hull_meV_per_atom": 13, "magnetic_order": "none"}, "notes_on_the_results": {"notes": ["Its energy isn't settled. It seems to shift the Fermi level of so small a supercell, which can make its energy far too high. In a supercell of 54 atoms that repeats every 10.6 Å, the calculation gave 6.47 eV for the vacancy, against tetragonal In (space group I4/mmm). A lone vacancy's energy in this crystal may be very different, so nothing here counts as a value. A learned potential (PET-OMat) gave DFT its first guess.", "The remaining notes are on the crystal's structure and ground state.", "The crystal lies 13 meV per atom above another structure of this formula, a measured one (COD 1010169) in space group P6_3mc.", "The ground state's bands, in r²SCAN, touch or overlap only slightly, and that functional can close a real gap."]}, "run_times": {"this_property": ["The learned potential PET-OMat, relaxations of a supercell with a vacancy (53 atoms, 1 defect position): 34 s on 16 vCPUs (AMD EPYC).", "r²SCAN relaxation in a fixed cell, 3 runs (3×3×3 k-mesh): from 16 s (53 atoms, 5 steps) to 57 s (53 atoms, 8 steps) on 16 vCPUs (AMD EPYC), summing to 2.0 min.", "r²SCAN single point, 3 runs: from 6 s (2 atoms, 9×9×9 k-mesh) to 60 s (53 atoms, 3×3×3 k-mesh) on 4 vCPUs (AMD EPYC), summing to 77 s.", "r²SCAN single point (53 atoms, 6×6×6 k-mesh): 2.5 min on 16 vCPUs (AMD EPYC).", "Together these used 86 vCPU-minutes.", "Its runs, timed or not, include those on the perfect crystal, but not any shared ones behind its element's energy."]}}